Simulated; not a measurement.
{"formula": "Ag6W3O8(TeO3)4", "space_group": "C2/c", "property": "doping limits", "method": {"name": "r²SCAN supercells of the charged native defects, at one k-point, corrected for their size, and set against HSE06's band edges", "program": "VASP 6.6.1, with our DFT code for the band edges and the permittivity, and pydefect 0.10.1 for the correction", "known_error": "Where two crystals' limits differed by 0.75 eV or more, the one with the lower value had reached the higher measured carrier density in 26 of 26 p-type pairs, mostly against three oxides, and 36 of 47 n-type ones, and in wide gaps the limits can be too hopeful by 0.7 eV or more."}, "notes": ["The limits are from vacancies of Ag, W, Te and O; the vacancy of a whole TeO₃ ion; interstitial Ag, W, Te and O; the antisites O on Ag, O on Te, O on W, Ag on O, Te on O, Te on Ag, W on O, W on Ag, W on Te, Ag on Te, Ag on W and Te on W. Of the sites of O, only three were calculated. Net charges are in brackets, with any spin. With its electrons paired, each is taken at its usual charges, or, if it has none, at growing charges of both signs, up to one that is too great for it, and beyond 4 only as far as its ions' full charges lead. Unpaired electrons are tried where one of those states has a level for them. A listed state needn't be the defect's stable one anywhere in the gap, and at a high charge may include carriers that the host traps beside it. No molecular ion was calculated as an interstitial. The supercell has 132 atoms, and its images lie 11.7 Å apart. There, at one mean-value k-point, away from Γ, VASP relaxed 248 defect structures with PBEsol, and then, with r²SCAN, each defect's best at each charge that it held. A relaxation stops, often at its first step in the second functional, once it is predicted to gain under 4 meV more in the first or 8 meV in the second, and that gain is counted. One that runs out of steps may have up to 50 meV left. The size correction (after Kumagai and Oba) uses a static permittivity of 17 to 28 by axis.", "A limit is the Fermi level at which the first of these native defects costs nothing, and says nothing of whether a dopant dissolves or is shallow.", "The remaining notes are on the crystal's structure and ground state.", "r²SCAN puts Cu's and Ag's filled d levels too high, so such a compound's gap is typically 0.8 to 1.5 eV too narrow, and can close.", "With spin–orbit coupling a gap in r²SCAN is usually too narrow, so it needn't be nearer the real one than the gap without."], "caution": "Some of these results are doubtful; see the notes after them.", "values": {"host_band_gap_eV": 3.89, "p_type_limit_above_valence_band_eV": null, "n_type_limit_below_conduction_band_eV": 2.21, "growth_for_these_limits": "the only one that competing phases leave"}, "structure": {"cell": {"a": 29.822, "b": 6.733, "c": 9.532, "beta": 91.77}, "sites": [["Ag", "8f", 0.0289, 0.1014, 0.4054], ["Ag", "8f", 0.1062, 0.15, 0.7025], ["Ag", "8f", 0.1846, 0.1819, 0.9814], ["W", "4e", 0, 0.5645, 0.25], ["W", "8f", 0.1648, 0.3074, 0.344], ["Te", "8f", 0.08, 0.3584, 0.037], ["Te", "8f", 0.2293, 0.3687, 0.6455], ["O", "8f", 0.0296, 0.3053, 0.1482], ["O", "8f", 0.0329, 0.2726, 0.6518], ["O", "8f", 0.0463, 0.4968, 0.8893], ["O", "8f", 0.0828, 0.1156, 0.9465], ["O", "8f", 0.1248, 0.1861, 0.2304], ["O", "8f", 0.1473, 0.4392, 0.8369], ["O", "8f", 0.1499, 0.2374, 0.5163], ["O", "8f", 0.2075, 0.367, 0.1743], ["O", "8f", 0.2091, 0.0567, 0.336], ["O", "8f", 0.2278, 0.4119, 0.4474]], "relaxed_in": "r²SCAN", "starting_structure": "a measured one from the Crystallography Open Database"}, "ground_state": {"method": "r²SCAN", "program": "our DFT code", "energy_above_hull_meV_per_atom": 10, "magnetic_order": "none"}, "notes_on_the_results": {"notes": ["Aligned by the mean electrostatic potential, HSE06's valence-band top lies 0.78 eV below r²SCAN's, and its conduction-band bottom 0.37 eV above r²SCAN's, whose gap is 2.73 eV with the supercell's settings. These values leave out spin–orbit coupling, which narrows the ground state's gap by 0.11 eV. HSE06 can make a gap this wide too narrow, and both limits too hopeful. In our tests the limits were up to 0.7 eV too hopeful in main-group oxides and nitrides, and the gaps fell shortest in salts, while those of titanates and a tantalate were about right. The chemical potentials are bounded by the crystal's competing phases, calculated in our DFT code with r²SCAN at 0 K, and by O₂ at 1000 K and 1 bar, with free energies from CODATA and the NIST-JANAF tables. Any lower form of its own formula is ignored. These energies put the crystal 10 meV per atom above its competing phases of other formulas, which is within the functional's error, so it is taken as level with them, which narrows the chemical potentials' range or fixes them.", "p-type limit: not settled, since the whole cell rearranged around interstitial Te (6+), which might pin first. The structures that did settle put it at 1.10 eV or more, counted from the valence-band top into the gap. With the Fermi level at that value, interstitial Ag (+) costs nothing. This is with chemical potentials, counted from the elements at 0 K, of −0.01 eV for Ag, −6.82 eV for W, −1.57 eV for Te and −0.81 eV for O, in equilibrium with solid WO₃ from the Materials Project, solid Ag₁₃O₆Te (structure by analogy), solid AgTeO₃ from the Materials Project and solid Ag₂WTe₄O₁₂ (structure by analogy). By these energies the crystal can't form from O₂ at 1000 K and 1 bar (−1.10 eV for O). The limit depends on how stable solid Ag₁₃O₆Te and solid Ag₂WTe₄O₁₂ really are, for which only a predicted structure was used.", "In that growth, with the Fermi level at the valence-band top, the formation energies, in the order in which the donors would pin it, are −1.10 eV for interstitial Ag (+), −2.49 eV for Te on Ag (3+), −2.08 eV for Ag on O (3+), −2.62 eV for interstitial Te (4+), −2.93 eV for W on Ag (5+), −0.91 eV for the O vacancy (2+), −1.19 eV for interstitial Te (3+, spin 1/2), −0.77 eV for W on Te (2+), −1.31 eV for W on Ag (4+, spin 1/2), −1.28 eV for Te on O (4+), −0.48 eV for Ag on O (2+, spin 1/2), −0.51 eV for Te on O (3+, spin 1/2), −0.31 eV for Te on Ag (2+, spin 1/2), −0.04 eV for the TeO₃ vacancy (2+), 0.35 eV for Ag on O (+), 2.36 eV for W on O (6+), 0.82 eV for Te on O (2+), 2.35 eV for W on O (5+, spin 1/2), 3.32 eV for W on O (4+), 1.76 eV for Te on O (+, spin 1/2), 1.77 eV for W on Te (+, spin 1/2), 2.31 eV for O on Ag (+), 7.89 eV for W on O (2+) and 8.51 eV for W on O (+, spin 1/2). Where a defect costs more at a greater charge, by these energies it never takes that charge with the Fermi level in the gap. For interstitial W (6+), a lower form of W on O (6+), W on O (8+) and W on O (3+) there is only a rough estimate from PBEsol, by which each would pin the Fermi level later. Interstitial Ag (+) has 2 O at 2.10 Å, and one Ag atom has moved 0.9 Å away from it.", "n-type limit: 2.21 eV, counted from the conduction-band bottom into the gap. With the Fermi level there, the Ag vacancy (−) costs nothing. This is in the same growth. The limit depends on how stable solid Ag₁₃O₆Te and solid Ag₂WTe₄O₁₂ really are, for which only a predicted structure was used.", "In that growth, with the Fermi level at the conduction-band bottom, the formation energies, in the order in which the acceptors would pin it, are −2.21 eV for the Ag vacancy (−), −5.33 eV for Ag on Te (3−), −3.43 eV for Te on W (2−), −8.44 eV for Ag on W (5−), −6.73 eV for the Te vacancy (4−), −6.72 eV for Ag on W (4−, spin 1/2), −9.57 eV for the W vacancy (6−), −4.61 eV for O on Ag (3−), −7.11 eV for the W vacancy (5−, spin 1/2), −2.67 eV for interstitial O (2−), −6.45 eV for O on W (5−, spin 1/2), −1.23 eV for Te on W (−, spin 1/2), −4.79 eV for O on Te (4−), −7.12 eV for O on W (6−), −2.14 eV for O on Ag (2−, spin 1/2), −7.98 eV for O on W (8−), −4.92 eV for O on Te (5−, spin 1/2), −5.89 eV for O on Te (6−), −3.86 eV for O on W (4−), −2.86 eV for O on Te (3−, spin 1/2), −2.01 eV for O on W (3−, spin 1/2), −0.26 eV for interstitial O (−, spin 1/2), −0.39 eV for O on Te (2−), −0.80 eV for Te on O (5−, spin 1/2), −0.55 eV for Ag on O (4−, spin 1/2), −0.15 eV for Ag on O (3−), −0.18 eV for Te on O (4−), 0.64 eV for O on W (2−, spin 1), 0.91 eV for Te on O (2−), 0.59 eV for O on Ag (−), 1.51 eV for Ag on O (2−, spin 1/2), 5.92 eV for W on O (5−, spin 1/2), 6.37 eV for W on O (4−), 1.73 eV for Ag on O (−), 2.09 eV for O on Te (−, spin 1/2), 7.48 eV for W on O (3−, spin 1/2), 3.52 eV for O on W (−, spin 1/2), 8.74 eV for W on O (2−, spin 1) and 10.33 eV for W on O (−, spin 1/2). For a lower form of O on W (6−), a lower form of Te on O (4−) and a lower form of W on O (4−) there is only a rough estimate from PBEsol, by which each would pin the Fermi level later. Around the Ag vacancy (−), its 3 nearest O (at first 2.26 to 2.46 Å away) move about 0.1 Å outwards.", "Interstitial Ag (2+), O on Ag (3+), O on Ag (2+), O on Te (2+), O on Te (+), O on W (2+), O on W (+), Te on O (6+), Te on O (5+), Te on Ag (5+), Te on Ag (4+) and W on Ag (6+) are left out, since each doesn't hold that charge here, and takes electrons from the valence band or from distant atoms. O on W (7−), Te on O (−) and Te on O (3−) are left out, since each doesn't hold that charge here, and gives electrons to the conduction band or to distant atoms. Whether a defect holds a charge was tested only in PBEsol or r²SCAN, so a state that is left out might be held with the Fermi level between r²SCAN's band edge and HSE06's. One of the runs for O on Ag (3−) gave no usable energy, so a cheaper form may have been missed.", "The remaining notes are on the crystal's structure and ground state.", "The ground state's band edges weren't searched for again with spin–orbit coupling, so its gap with that may be too wide."]}, "run_times": {"this_property": ["Our DFT code, r²SCAN single point (66 atoms, 15 k-points): 19 s on 16 vCPUs (AMD EPYC).", "Our DFT code, HSE06 single point with band energies (66 atoms, 6 k-points, bands at 5 k-points): 8.6 min on 32 vCPUs (AMD EPYC).", "Our DFT code, r²SCAN single point with band energies (66 atoms, 25 k-points, bands at 4 k-points): 22 s on 16 vCPUs (AMD EPYC).", "Our DFT code, r²SCAN DFPT Γ-point phonons, permittivity and Born charges with their ground state (66 atoms, 25 k-points, further k-points of its own for the field's response): 34 min on 16 vCPUs (AMD EPYC).", "pydefect, finite-size charge corrections, 313 runs: 2 to 5 s each on 4 vCPUs, summing to 14 min.", "Its runs, timed or not, include those on the perfect crystal, and any on an element, but not those behind its hull of competing phases."]}}